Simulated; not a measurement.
{"formula": "AgNiAuF6", "space_group": "P-31c", "property": "lattice thermal conductivity", "of": {"temperature_K": 600}, "method": {"name": "the phonons' Boltzmann equation with three-phonon, four-phonon and isotope scattering but none by spins, and wave-like tunnelling between branches, on forces from r²SCAN+U", "program": "The DFT code, phono3py 4.13 and FourPhonon 1.3, with our own scripts for the force constants", "known_error": "In our tests near 300 K, some in PBEsol, crystals that were too anharmonic for this method or had imaginary modes came out at 0.3 to 4 times the measured value."}, "notes": ["The crystal is taken as perfectly ordered, and any mixing of its elements on one kind of site, as in a solid solution, would usually lower the conductivity, and greatly if their masses differ widely.", "The forces are those of the antiferromagnetic state that was calculated, at 0 K. Heat that the spins carry is left out, and so is their scattering of phonons. That scattering would lower the lattice's part, above all where the spins are disordered. In our test at 300 K, MnF₂, MnO and MnTe, and NiO and Fe₂O₃ with a U, came out at 0.7 to 1.4 times their measured conductivities, but Cr₂O₃ at 3.4 times.", "Wavevectors q are in the reciprocal axes of the conventional cell.", "The values leave out spin–orbit coupling.", "The remaining notes are on the crystal's structure and ground state.", "r²SCAN+U can choose the wrong magnetic order, or give one to a crystal that really has none."], "caution": "Some of these results are doubtful; see the notes after them.", "structure": {"cell": {"a": 5.483, "c": 9.838}, "sites": [["Ag", "2b", 0, 0, 0], ["Ni", "2c", "1/3", "2/3", 0.25], ["Au", "2d", "2/3", "1/3", 0.25], ["F", "12i", 0.0188, 0.3633, 0.1394]], "relaxed_in": "r²SCAN+U (U = 2.4 eV on Ni)", "starting_structure": "a calculated one from the Alexandria database"}, "values": {"conductivity_W_per_m_K": null}, "ground_state": {"method": "r²SCAN+U", "program": "dft", "energy_above_hull_meV_per_atom": 162, "magnetic_order": "antiferromagnetic"}, "notes_on_the_results": {"notes": ["The conductivity isn't settled, since in displacements as large as thermal motion's at 600 K the cubic forces are 34.4% of the harmonic ones, and we trust force constants of the lattice at rest only up to 30%. The fitted force constants give no imaginary phonon.", "Its phonons' widths are on average 10.0% of their frequencies, where we trust this perturbation theory only up to 8%. Without four-phonon scattering, whose calculated rates are unsure once they are so high, the mean width would be 6.6%. The solution itself came to 0.97 W/(m K), as a mean over directions. That and the figures below may be far off, and count as no values. In our tests, crystals that were too anharmonic mostly came out at 0.4 to 0.9 times their measured conductivities, but CuI at 4 times. The force constants were fitted to the forces in 78 randomly displaced supercells, with Born charges found by perturbation theory with PBEsol+U, on the crystal as relaxed in that, with a U of 2.5 eV on Au and 6.2 eV on Ni.", "By direction, the solution came to 1.13 W/(m K) in the plane of a and b, and 0.64 along c.", "The heat capacity is 2.82 MJ/(m³ K). In displacements as large as classical thermal motion's, the cubic forces are 34% of the harmonic ones. The strongest bonds set that figure, which says little of a loosely held atom. Over all the modes, most of which carry little heat, the phonons' widths are on average 10.0% of their frequencies, and would be 6.6% without four-phonon scattering. Four-phonon collisions make 21% of the scattering of those that carry the heat.", "Half of the heat is carried by phonons below 37 cm⁻¹, and nine tenths below 114, in a spectrum that reaches 416 and whose widest gap runs from 223 to 266. Half is carried by free paths of over 4.4 nm, in modes that hold 1.4% of the heat capacity. Half is carried by phonons that are faster than 1.4 km/s, and half by those that live longer than 2.4 ps. These medians follow whichever modes still carry the heat, so more scattering can raise them.", "By frequency, in steps of 20 cm⁻¹ from zero, the shares of the heat are 16, 37, 18, 10, 6, 4, 1, 1 and 2%, with 5% above 180. By branch, counted from the lowest at each wavevector, the first 6 carry 18, 17, 22, 7, 6 and 9%, and the other 48 together 21%.", "These are the 8 modes with the largest shares of the heat on this mesh of 405 wavevectors, each with its number of equivalent wavevectors, its frequency, speed and lifetime, and their joint share: branch 3 at q = (1/9, 0, 0), ×6, 31 cm⁻¹, 3.8 km/s, 6.9 ps, 7.9%; branch 3 at q = (1/9, 0, 1/5), ×12, 36 cm⁻¹, 3.3 km/s, 3.4 ps, 4.8%; branch 1 at q = (1/9, 0, 1/5), ×12, 14 cm⁻¹, 1.4 km/s, 15 ps, 3.9%; branch 2 at q = (1/9, 0, 1/5), ×12, 16 cm⁻¹, 1.7 km/s, 8.2 ps, 3.0%; branch 2 at q = (1/9, 0, 0), ×6, 14 cm⁻¹, 1.8 km/s, 9.7 ps, 2.6%; branch 3 at q = (0, 0, 1/5), ×2, 18 cm⁻¹, 2.6 km/s, 14 ps, 2.3%; branch 1 at q = (1/9, 0, 0), ×6, 10 cm⁻¹, 1.3 km/s, 16 ps, 2.1%; branch 6 at q = (1/9, 1/9, 0), ×6, 53 cm⁻¹, 3.5 km/s, 2.4 ps, 1.7%. The modes nearest Γ also stand for the longer waves that the mesh misses, so their shares, and those of the lowest frequencies, depend on the mesh. The four-phonon rates are sampled at random, so the lifetime and share of a mode that is scattered mostly that way can be far off.", "It would be 17% higher without four-phonon scattering, the same with one isotope of each element, and the same by relaxation times, which treat every collision as resisting the flow. Tunnelling between modes gives 41% of it, or 0.39 W/(m K), which is left out of the shares of the heat above. Our own correction for the longest sound waves, which phono3py's mesh samples poorly, gives 7% of the conductivity. In grains of 100 nm, whose walls scatter every phonon, it is 0.92 W/(m K), or 95% as much. That includes 0.39 W/(m K) of tunnelling, which was calculated again with the walls' scattering added to the modes' widths. Of the heat in those grains, tunnelling aside, half is carried below 40 cm⁻¹ and nine tenths below 119, and the lowest three branches carry 54%. With tunnelling, the conductivity within such a grain is 1.07 W/(m K) along a, 1.07 along b and 0.61 along c. Tunnelling isn't calculated again for the mean values without four-phonon scattering and with one isotope of each element, but is held at 0.39 W/(m K).", "By the fitted force constants, the lowest optical mode at Γ is 43 cm⁻¹, moving the atoms mostly perpendicular to c, with 55% of its kinetic energy on Au, 30% on F and 15% on Ni; and the lowest mode of the waves that double the cell, at A, is 27 cm⁻¹, moving the atoms mostly perpendicular to c, with 45% of its kinetic energy on Au, 26% on F, 17% on Ag and 13% on Ni. Under 40 cm⁻¹ the fit can be off by tens of cm⁻¹, and can hide a weak instability. A mode can be low because its atoms are heavy, so these shares needn't show which atom is held most loosely.", "At 600 K its phonons are strongly damped. Heat then also shifts their frequencies, which is left out, and can change the value by a third or more.", "A separate calculation of its harmonic spectrum, by frozen waves, found no imaginary mode at its own wavevectors.", "The remaining notes are on the crystal's structure and ground state.", "The crystal has moments on Au, which has no U, and in our tests on such compounds the gap in r²SCAN+U was typically a third of HSE06's."]}, "run_times": {"this_property": ["Drawing of randomly displaced supercells: 2 s on 4 vCPUs (Intel Xeon).", "r²SCAN+U single point, 82 runs (spin-polarised): from 20 s (54 atoms, 2×2×2 k-mesh) to 2.7 min (90 atoms, 2×2×2 k-mesh) on 16 vCPUs, summing to 85 min.", "PBEsol+U single point, 14 runs (18 atoms, spin-polarised): from 10 s to 36 s (both of those: 32 k-points, light settings) on 4 vCPUs, summing to 6.2 min.", "PBEsol+U search for the lowest filling of the orbitals, 2 runs (18 atoms, 12 k-points, spin-polarised, light settings): 17 to 18 s each on 4 vCPUs (Intel Xeon).", "PBEsol+U relaxation (18 atoms, 75 k-points, spin-polarised, 6 steps): 20 s on 16 vCPUs (AMD EPYC).", "PBEsol+U single point with band energies, 3 runs (18 atoms, 196 k-points, spin-polarised): from 17 s (bands at 25 k-points) to 32 s (bands at 74 k-points) on 16 vCPUs (AMD EPYC), summing to 70 s.", "PBEsol+U DFPT permittivity and Born charges with their ground state (18 atoms, 196 k-points, further k-points of its own for the field's response, spin-polarised): 1.7 min on 16 vCPUs (AMD EPYC).", "phono3py and FourPhonon, phonon Boltzmann transport with three-phonon scattering and randomly sampled four-phonon processes, after a fit of force constants to given forces (18 atoms, 405 three-phonon q-points): 6.1 min on 16 vCPUs (AMD EPYC).", "Together these used 26 vCPU-hours."]}}